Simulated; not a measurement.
{"formula": "ZrNb3O6", "space_group": "R-3", "property": "surface energy and band edges", "of": {"face": "(1 1 -2 0)", "termination": "O, with O at 0.30 Å, NbO at 1.08 Å and NbO at 1.75 Å beneath it as cut"}, "method": {"name": "r²SCAN on a slab, with HSE06 for the band edges that are marked so", "program": "dft", "known_error": "In our tests on ten faces, ionisation energies were on average 0.4 eV off in HSE06 and 0.8 in r²SCAN, and up to 1.1 and 1.7 too low (MgO), and seven faces' affinities 0.3 and 0.4 eV off on average, and up to 0.9 and 1.2; the surface energy is untested."}, "notes": ["The cut isn't flat, but goes round some atoms.", "The cut breaks 5.8 Nb–O (2.31 Å) and 5.8 Zr–O (2.02 Å) bonds per nm², for the two new faces together.", "The slab is bare and stoichiometric. A learned potential (PET-OMat) chose its cut and starting positions, from which r²SCAN relaxed it, with its middle held. A reconstruction may have been missed.", "The remaining notes are on the crystal's structure and ground state.", "The gap in r²SCAN is typically 20 to 30% too narrow, by our tests."], "structure": {"cell": {"a": 8.179, "c": 14.559}, "sites": [["Zr", "6c", 0, 0, 0.2232], ["Nb", "18f", 0.0217, 0.2094, 0.4224], ["O", "18f", 0.0219, 0.2042, 0.6722], ["O", "18f", 0.0799, 0.503, 0.8302]], "relaxed_in": "r²SCAN", "starting_structure": "a guess, made by putting other elements into another crystal's structure, and relaxing or resizing it with learned potentials", "slab": {"atoms": 100, "thickness_A": 20.4, "surface_cell": {"a": 6.77, "b": 10.62, "gamma": 107.0}}}, "values": {"surface_energy_J_per_m2": 1.31, "ionisation_energy_eV": 5.15, "electron_affinity_eV": 3.93, "ionisation_energy_hse06_eV": 5.55, "electron_affinity_hse06_eV": 3.62, "gap_at_face_eV": 1.22, "tensile_surface_stress_averaged_over_directions_N_per_m": -0.5, "outer_atoms_move_out_from_slab_middle_A": {"O": -0.12}}, "ground_state": {"method": "r²SCAN", "program": "dft", "energy_above_hull_meV_per_atom": 0, "magnetic_order": "none"}, "run_times": {"this_property": ["The learned potential PET-OMat, first guess at the structure, which DFT may not use (20 atoms): 13 s on 4 vCPUs (AMD EPYC).", "The learned potential PET-OMat, screening and relaxations of candidate slabs, 4 runs: from 77 s (at most 128 atoms, 1 face) to 9.1 min (at most 128 atoms, 14 faces) on 16 vCPUs, summing to 17 min.", "r²SCAN relaxation in a fixed cell, 9 runs (cell with vacuum): from 20 s (40 atoms, 9 k-points, 6 steps) to 7.2 min (160 atoms, 12 k-points, 10 steps) on 16 vCPUs, summing to 16 min.", "r²SCAN single point, 12 runs: from 13 s (40 atoms, 9 k-points, cell with vacuum) to 5.8 min (160 atoms, 24 k-points, cell with vacuum) on 16 vCPUs (AMD EPYC), summing to 17 min.", "r²SCAN single point, 4 runs: from 20 s (20 atoms, 36 k-points) to 34 s (20 atoms, 72 k-points) on 4 vCPUs (AMD EPYC), summing to 1.9 min.", "r²SCAN single point with band energies, 3 runs (cell with vacuum): from 35 s (60 atoms, 9 k-points, bands at 20 k-points) to 3.3 min (160 atoms, 6 k-points, bands at 11 k-points) on 16 vCPUs (AMD EPYC), summing to 5.3 min.", "r²SCAN single point with band energies, 2 runs (20 atoms, bands at 1 k-point): 12 s (3×3×3 k-mesh) and 19 s (4×4×4 k-mesh) on 4 vCPUs (AMD EPYC).", "HSE06 single point with band energies (20 atoms, 4×4×4 k-mesh, bands at 1 k-point): 36 s on 16 vCPUs (AMD EPYC).", "HSE06 single point, 2 runs (4 k-points, cell with vacuum): 5.9 min (40 atoms) and 28 min (60 atoms) on 16 vCPUs (AMD EPYC).", "HSE06 single point, 2 runs (100 atoms, cell with vacuum): 21 min (2 k-points) and 2.0 h (6 k-points) on 32 vCPUs (AMD EPYC).", "Together these used 98 vCPU-hours.", "These runs were for 4 cuts of its faces together."]}}